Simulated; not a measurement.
{"formula": "VP4O12", "space_group": "P2_1", "property": "effective masses", "method": {"name": "r²SCAN+U without spin–orbit coupling or phonons, as the bare bands' conductivity masses, averaged over each edge's carriers at 300 K", "program": "The DFT code and BoltzTraP2 26.3.1"}, "notes": ["A carrier's mass is the harmonic mean over directions.", "The distance to the next band is the least at one k-point, among the states within 0.1 eV of the edge.", "A density-of-states mass is that of one band with both spins which would hold as many carriers.", "The moments are held in their order, which a real crystal may have lost at 300 K. Another order, even of nearly the same energy, can halve or double a heavy mass.", "Values are capped at 50 mₑ. A heavier mass is only rough, and the interpolation's noise can make it far too light.", "These masses can depend strongly on the U, and with the same U two codes differed by a quarter in one of our tests. Real carriers in such a crystal may hop as small polarons, which are left out.", "Coordinates of k are in the reciprocal axes of the conventional cell.", "The remaining notes are on the crystal's structure and ground state.", "r²SCAN+U can choose the wrong magnetic order, or give one to a crystal that really has none.", "A U can give moments to a compound with one d electron that really has none, as it does the metal SrVO₃, and VO₂, whose ions really pair."], "caution": "Some of these results are doubtful; see the notes after them.", "values": {"electron_mass_mₑ": 27, "electron_masses_by_direction_mₑ": {"at 3° from a": 11, "at 3° from the normal to the ab plane": "over 50", "along b": "over 50"}, "electron_density_of_states_mass_mₑ": 9.7, "effective_density_of_conduction_states_at_300_K_per_cm3": 7.6e+20, "conduction_bottom_at": "zone-boundary point k = (0, 0, 0.5)", "distance_to_the_next_conduction_band_of_its_spin_eV": 0.0, "distance_to_the_conduction_bottom_of_the_other_spin_eV": 0.79, "hole_mass_mₑ": 5.2, "hole_masses_by_direction_mₑ": {"along a": 2.1, "along b": 10, "normal to the ab plane": "over 50"}, "hole_density_of_states_mass_mₑ": 5.1, "effective_density_of_valence_states_at_300_K_per_cm3": 2.9e+20, "valence_top_at": "zone-boundary point k = (0.5, 0, 0)", "distance_to_the_next_valence_band_of_its_spin_eV": 0.0, "distance_to_the_valence_top_of_the_other_spin_eV": 0.7}, "structure": {"cell": {"a": 5.126, "b": 13.47, "c": 7.275, "beta": 101.19}, "sites": [["V", "2a", 0.0034, -0.0005, 0.0054], ["P", "2a", 0.2811, 0.5947, 0.3723], ["P", "2a", 0.3802, 0.9479, 0.4038], ["P", "2a", 0.4745, 0.3623, 0.9333], ["P", "2a", 0.48, 0.138, 0.9419], ["O", "2a", 0.1315, 0.6823, 0.4038], ["O", "2a", 0.1327, 0.5118, 0.2455], ["O", "2a", 0.1442, 0.9887, 0.2601], ["O", "2a", 0.2057, 0.3776, 0.9803], ["O", "2a", 0.2133, 0.1223, 0.9916], ["O", "2a", 0.2932, 0.5802, 0.9457], ["O", "2a", 0.302, 0.9233, 0.9603], ["O", "2a", 0.3324, 0.9008, 0.5728], ["O", "2a", 0.4224, 0.542, 0.5594], ["O", "2a", 0.4411, 0.7509, 0.0285], ["O", "2a", 0.4596, 0.3773, 0.7161], ["O", "2a", 0.4666, 0.1186, 0.7266]], "relaxed_in": "r²SCAN+U (U = 1 eV on V)", "starting_structure": "a calculated one from the Alexandria database"}, "ground_state": {"method": "r²SCAN+U", "program": "dft", "energy_above_hull_meV_per_atom": 20, "magnetic_order": "ferromagnetic", "kind_of_order_is_decided_in_this_method": false}, "notes_on_the_results": {"notes": ["Electrons, whose edge lies at the zone-boundary point k = (0, 0, 0.5): 11.3 mₑ at 3° from a, 50.0 at 3° from the normal to the ab plane and 360 along b, with a harmonic mean of 27.0. Their density-of-states mass, that of one band with both spins which would hold as many carriers as all their valleys do, is 9.70 mₑ. At the edge's own wavevector, the next band of its spin lies 0.01 eV higher. Among the states within 0.1 eV of the edge, that vertical distance falls to zero. The other spin's edge lies about 0.79 eV higher.", "Holes, whose edge lies at the zone-boundary point k = (0.5, 0, 0): 2.08 mₑ along a, 10.5 along b and 2600 normal to the ab plane, with a harmonic mean of 5.21. Their density-of-states mass, that of one band with both spins which would hold as many carriers as all their valleys do, is 5.12 mₑ. At the edge's own wavevector, the next band of its spin lies 0.06 eV lower. Among the states within 0.1 eV of the edge, that vertical distance falls to zero. The other spin's edge lies about 0.70 eV lower.", "The gap of these bands, 1.41 eV, is well under HSE06's, 3.08, but HSE06 can overstate the gaps of such compounds, so either may be the nearer.", "The remaining notes are on the crystal's structure and ground state.", "The magnetic order is undecided, since the lowest states are too close to rank with confidence.", "The gap depends on the order: in r²SCAN+U and on the same k-points, another state, with opposed spins and no net moment, has a gap that is 0.24 eV wider."], "on_the_method": {"known_error": "We have no test on magnets or on bands as narrow as its electrons' and holes', whose masses depend strongly on the functional and the U, and whose real carriers often hop as small polarons."}}, "run_times": {"this_property": ["r²SCAN+U single point with band energies, 4 runs (34 atoms, 80 k-points, spin-polarised): from 94 s (bands at 42 k-points) to 5.6 min (bands at 320 k-points) on 16 vCPUs (AMD EPYC), summing to 16 min.", "BoltzTraP2, band interpolation and Boltzmann transport (34 atoms, 6 bands, 196 irreducible k-points): 3 s on 4 vCPUs (Intel Xeon).", "Together these used 4.1 vCPU-hours."]}}